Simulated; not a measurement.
{"film": "amorphous In–Ga–Zn oxide (In:Ga:Zn = 1:2:1)", "defect": "an oxygen vacancy", "method": "Plane-wave PAW DFT in VASP 6.6.1, with the potentials In_d, Ga_d_GW, Zn, O and H, at 450 eV, in a periodic amorphous cell of about 72 metal atoms, made self-consistent at the one k-point (¼, ¼, ¼). Each run begins with a rough one in PBEsol, which in a charged cell gives a BRMIX warning, as it starts from neutral atoms. Every run is a single point at a structure that r²SCAN relaxed in our DFT code, in a cell that a learned potential had quenched. A defect's structure is a minimum from a search about one site. It needn't be the lowest there, nor its charge the stable one. The cell has one defect for about 100 O, and a uniform background cancels any charge. Its O are matched to the perfect film's by the least movement, which also names any vacant site, and a distance from the defect is from the nearest of that site and its H. r²SCAN and LAK are meta-GGAs, and HSE06 is a screened hybrid. A quadrupole coupling, as NMR sees it, is C_Q = eQV_zz/h, where V_zz is the largest principal value in size of the electric field gradient at the nucleus, with the atoms at rest and no spin. η is that tensor's asymmetry, from 0 to 1, and near 1 the sign of C_Q means little. Q is 2.85783 for ²H, −25.58 for ¹⁷O, 772 for ¹¹⁵In, 107 for ⁷¹Ga and 122 for ⁶⁷Zn, in mb (Pyykkö, Mol. Phys. 116, 1328, 2018), the last good to 8%. The cores are frozen, so their polarisation is left out. The atoms described are any H, any hydroxyl's O, the nearest metal to any H on metal and, where electrons are trapped, the nearby metal or pair of metals whose spheres gain most s electrons in r²SCAN. Beside an H, those must also match the metals that hold the electrons in our DFT code. If that leaves no O or no metal, the most changed one is added, which is that within 4 Å whose 1s level the defect moves most, up or down. In, Ga and Zn count as bonded to O within 2.65, 2.35 and 2.5 Å, and to H within 2.45, 2.2 and 2.25, and H to O within 1.3.", "film's_making": "The film is modelled by 8 cubic, periodic and stoichiometric cells of 171 atoms, with no surface and no hydrogen of their own. A learned potential cooled each from a melt, at 10 K/ps from 1,900 to 700 K, at no pressure. r²SCAN relaxed the cells to zero pressure, though a cube keeps a shear stress of about 1 GPa, and aged them: it put a vacancy (neutral, and +2) or a proton at each O, or a hydride beside each metal atom, relaxed, undid that and relaxed again, and kept any form that was over 0.04 eV lower with no O–O or metal–metal bond. A wider search can still find lower ones. A sputtered or ALD film isn't made so, and its structure may differ.", "known_errors": "Against PySCF's r²SCAN with all electrons in 11 small molecules, the gradients at In, Ga and Zn were on average 10 to 12% too small with the usual potentials, and 2 to 4% with semicore ones, which free the next s and p shells. With either they were about 4% too small at O, and 3% too large at H. In four cells of amorphous InGaZnO₄, semicore potentials raised In's by 10%, Ga's by 9% and Zn's by 4%. No value here is corrected for that. In five defects' cells with the usual potentials, a cutoff of 600 eV or four k-points moved an element's in r²SCAN by under 1% on average. No larger cell was tried, and no second code has repeated a film.", "lab_check": "Against seven measured couplings of Zn, Ga and O in crystalline oxides and hydroxides, r²SCAN's median miss was 20%, which misses our bar of 15%, LAK's 20% and HSE06's 18%. r²SCAN's were 20 to 26% too small at three Ga, 43% at the one Zn, and up to 17% too large at three O. With semicore potentials, which we tried afterwards, its median miss was 18%. We found none at In or H, or in a film.", "series": "Quadrupole couplings: oxygen vacancies in amorphous In–Ga–Zn oxide (In:Ga:Zn = 1:2:1)", "cell": {"name": "cell 4, site 90", "atoms_with_no_defect": "In18 Ga36 Zn18 O99", "side_Å": 12.97, "film's_density_g/cm³": 5.66}, "charge": "+2", "metals_about_the_vacant_site_in_the_perfect_film": "GaZn3", "atoms_within_4_Å_of_the_defect_or_described_below,_by_their_numbers_in_this_cell,_xyz_in_Å": "the vacant site: 0.00 0.00 0.00; Zn 59: 0.51 -1.67 -1.41; O 74: -1.96 0.50 1.05; Zn 61: -1.66 1.63 -0.46; O 92: -1.13 -2.05 -0.59; Ga 44: -2.45 -1.17 0.42; Zn 67: 1.49 0.11 2.51; O 144: -1.57 1.16 -2.32; O 156: 0.26 1.54 2.61; O 132: 1.39 -0.58 -2.65; O 73: 1.00 -1.76 2.31; O 118: 1.37 -2.91 -0.03; O 121: 2.99 -0.34 1.37; In 3: -0.37 -3.21 1.32; O 166: -3.36 -0.25 -1.02; O 72: -1.07 3.35 0.10; In 9: -0.02 0.67 -3.60; O 142: -2.13 -2.29 1.91; In 6: -1.76 1.26 2.96; Ga 23: 2.70 -2.17 1.21; O 107: -1.29 -1.17 -3.53", "nuclei": [{"nucleus": "¹⁷O of atom 92", "is": "the most changed O within 4 Å", "neighbours_(and_how_many_O_each_metal_has)": "Zn at 1.87 Å (3 O), Ga at 1.88 Å (5 O), Zn at 2.09 Å (4 O), In at 2.36 Å (6 O)", "from_the_defect_Å": 2.41, "in_the_perfect_film": "Ga at 1.92 Å (5 O), Zn at 1.92 Å (4 O), Zn at 1.95 Å (4 O), In at 2.41 Å (6 O)", "moved_from_there_Å": 0.26, "in_the_perfect_film_in_r²SCAN": {"C_Q_MHz": 2.02, "η": 0.64}, "C_Q_MHz": {"r²SCAN": -3.25, "LAK": -3.13, "HSE06": -3.34}, "η": {"r²SCAN": 0.88, "LAK": 0.94, "HSE06": 0.8}}, {"nucleus": "⁶⁷Zn of atom 59", "is": "the most changed metal within 4 Å", "neighbours": "O at 1.87, 1.87 and 2.04 Å; nearest metal Ga at 3.18 Å", "from_the_defect_Å": 2.24, "in_the_perfect_film": "O at 1.91, 1.92, 2.01 and 2.10 Å; nearest metal Ga at 2.94 Å", "moved_from_there_Å": 0.28, "in_the_perfect_film_in_r²SCAN": {"C_Q_MHz": -26.4, "η": 0.34}, "C_Q_MHz": {"r²SCAN": 46.1, "LAK": 46.9, "HSE06": 47.0}, "η": {"r²SCAN": 0.78, "LAK": 0.76, "HSE06": 0.84}}], "other_atoms_within_4_Å": {"columns": "the atom (and its neighbours), its distance from the defect in Å, C_Q in MHz in the perfect film in r²SCAN, the same here in r²SCAN, LAK and HSE06, and η here in r²SCAN", "rows": ["O 74 (InGaZn, was InGa2Zn) 2.27 3.93 4.82 4.41 5.02 0.28", "Zn 61 (4 O) 2.37 39.6 45.8 46.9 46.4 0.11", "Ga 44 (5 O) 2.75 11.9 16.3 16.4 16.8 0.93", "Zn 67 (4 O) 2.92 17.5 32.4 32.9 33.1 0.92", "O 144 (InZn2) 3.04 4.28 4.30 4.14 4.40 0.19", "O 156 (InGaZn) 3.04 5.02 4.68 4.30 4.87 0.17", "O 132 (In2Zn) 3.05 5.81 5.66 5.20 5.89 0.19", "O 73 (In2GaZn) 3.07 -2.00 1.59 1.45 1.69 0.67", "O 118 (InGa2Zn) 3.22 1.13 1.53 1.50 1.50 0.14", "O 121 (Ga2Zn) 3.31 5.24 4.73 4.29 4.93 0.45", "In 3 (6 O) 3.49 133 -98 -96 -103 0.89", "O 166 (InGa2) 3.52 5.89 4.73 4.58 4.84 0.47", "O 72 (GaZn2) 3.52 3.26 4.63 4.35 4.79 0.16", "In 9 (5 O, was 6 O) 3.66 -206 -154 -155 -165 0.95", "O 142 (InGa2) 3.67 6.71 6.01 5.70 6.22 0.47", "In 6 (5 O) 3.67 -104 -134 -134 -142 0.65", "Ga 23 (5 O) 3.67 9.3 -10.4 -10.5 -10.8 0.78", "O 107 (InGa2) 3.94 5.28 4.32 4.06 4.50 0.36"]}, "run_times": ["r²SCAN ground state, with core levels and field gradients, in VASP, 2 runs (170 to 171 atoms): 685 to 1,137 s each on 16 vCPUs (AMD EPYC).", "LAK ground state, with core levels and field gradients, in VASP (170 atoms): 724 s on 16 vCPUs (Intel Xeon).", "HSE06 ground state, with core levels and field gradients, in VASP (170 atoms): 3,878 s on 16 vCPUs (AMD EPYC)."]}